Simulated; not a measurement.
{"formula": "Cu2CdSiTe2Se2", "space_group": "Fmm2", "property": "spontaneous polarisation and its reversal", "method": {"name": "r²SCAN+rVV10, with a search for a non-polar structure from which the Berry phase could be followed, at 0 K", "program": "The DFT code, with our own scripts for that search", "known_error": "The error of these figures isn't known, since our tests against measurement counted no such run."}, "notes": ["Of four far references that were found, DFT was given only the one that a learned potential, PET-OMat, chose after relaxing each itself. No value here is the potential's.", "References were sought only in the crystal's primitive cell. An antipolar order that needs a larger cell wasn't tried, and could lie far lower, even below the crystal.", "The search can miss a real ferroelectric, as in our tests it did NaNO₂, which reverses by turning its groups.", "The values leave out spin–orbit coupling.", "The remaining notes are on the crystal's structure and ground state.", "r²SCAN+rVV10 puts Cu's and Ag's filled d levels too high, so such a compound's gap is typically 0.6 to 1.1 eV too narrow, and can close."], "caution": "Some of these results are doubtful; see the notes after them.", "structure": {"cell": {"a": 8.347, "b": 8.419, "c": 11.27}, "sites": [["Cu", "8b", 0.25, 0.25, 0], ["Cd", "4a", 0, 0, 0.2271], ["Si", "4a", 0, 0, 0.7296], ["Te", "8c", 0, 0.2308, 0.8715], ["Se", "8d", 0.2215, 0, 0.6047]], "relaxed_in": "r²SCAN+rVV10", "starting_structure": "a calculated one from the Open Quantum Materials Database"}, "values": {"spontaneous_polarisation_μC_per_cm2": null, "switching_barrier_upper_bound_meV_per_atom": null, "polar_well_depth_upper_bound_meV_per_atom": null, "ideal_switching_field_upper_bound_MV_per_cm": null}, "ground_state": {"method": "r²SCAN+rVV10", "program": "dft", "energy_above_hull_meV_per_atom": 32, "magnetic_order": "none"}, "notes_on_the_results": {"notes": ["This run failed a check, so its figures are only in these notes, as calculated, and aren't given as values. The non-polar structure that was found is so distant that, without a firm path to it, it says little of the polar well.", "No polarisation or barrier is given. The reference is a non-polar structure halfway to the reversed crystal, but it has no gap, or one under 0.15 eV, in r²SCAN+rVV10 (whose gaps are usually too narrow). Each atom is taken straight to a nearby place of its kind in the reversed copy, so routes on which a group turns far, and most on which layers slide, aren't tried.", "Relaxed with its symmetry held, the reference has space group C2/m, and came out 414 meV per atom above the crystal.", "With its own axes and origin, it has a = 7.946 Å, b = 8.811 Å, c = 6.153 Å and beta = 119.35°, with Cu at 4e (0.25, 0.25, 0), Cd at 2c (0, 0, 0.5), Si at 2d (0, 0.5, 0.5), Te at 4f (0.25, 0.25, 0.5) and Se at 4i (0.3158, 0, 0.0609).", "The reference lies so high that it says little of how firmly the crystal is polar, and no depth is given for the polar well.", "The search found only far references, which take a large shear, or a shift of over 1.2 Å for some atom or 0.56 Å as a root mean square. A real crystal may well not switch by so long a route."]}, "run_times": {"this_property": ["The learned potential PET-OMat, screening of polarisation-switching paths (8 atoms, 4 paths): 18 s on 4 vCPUs (AMD EPYC).", "r²SCAN+rVV10 relaxation, 2 runs (8 atoms): 21 s (100 k-points, 13 steps) and 22 s (245 k-points, 8 steps) on 16 vCPUs (AMD EPYC).", "r²SCAN+rVV10 single point (8 atoms, 490 k-points): 15 s on 16 vCPUs (AMD EPYC).", "Together these used 17 vCPU-minutes."]}}